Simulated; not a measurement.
{"formula": "SrZnO2", "space_group": "Pnma", "property": "point defect", "of": {"defect": "Li on Sr's site"}, "method": {"name": "HSE06 supercell at one k-point, with the atoms relaxed from where r²SCAN left them after a search in PBEsol, and corrected for its size, with r²SCAN's changes of energy in a larger supercell of 192 atoms", "program": "VASP 6.6.1, with our DFT code for the band gap and the permittivities, and pydefect 0.10.1 for the correction", "known_error": "Only two deep acceptors' levels were checked, which were 0.06 and 0.13 eV deeper than measured; those tests had no larger supercell and no relaxation in the hybrid."}, "notes": ["Charges from +3 to −1 were calculated, in a supercell of 96 atoms whose images lie 11.6 Å apart. There, at one mean-value k-point, away from Γ, VASP relaxed 43 defect structures with PBEsol, and then, with r²SCAN, the best at each charge that the defect held. A relaxation stops, often at its first step in the second functional, once it is predicted to gain under 4 meV more in the first or 8 meV in the second, and that gain is counted. One that runs out of steps may have up to 50 meV left. The size correction (after Kumagai and Oba) uses a static permittivity of 12.0 to 15.2 by axis.", "This Li has no valence electron left to give once the defect's charge is −1, so at +1 the further holes are on the host's atoms. Only the nearest neighbours are listed, so longer bonds may be left out.", "The remaining notes are on the crystal's structure and ground state.", "The gap in r²SCAN is typically 20 to 30% too narrow, by our tests."], "caution": "Some of these results are doubtful; see the notes after them.", "structure": {"cell": {"a": 5.818, "b": 3.337, "c": 11.331}, "sites": [["Sr", "4c", 0.1924, 0.25, 0.131], ["Zn", "4c", 0.2934, 0.25, 0.8688], ["O", "4c", 0.0489, 0.25, 0.7418], ["O", "4c", 0.2619, 0.25, 0.4585]], "relaxed_in": "r²SCAN", "starting_structure": "a measured one from the Crystallography Open Database"}, "values": {"host_band_gap_eV": 3.85, "stable_charges": null, "transition_levels": [{"charges": "+1/-1", "above_valence_band_eV": null, "below_conduction_band_eV": null}]}, "ground_state": {"method": "r²SCAN", "program": "our DFT code", "energy_above_hull_meV_per_atom": 0, "magnetic_order": "none"}, "notes_on_the_results": {"notes": ["VASP then relaxed the perfect cell and four of the defect's structures in HSE06, on the same lattice. The perfect cell's atoms moved by up to 0.03 Å, which gained 0.03 eV, and the defect's structures were given the same moves beforehand. The valence-band top is the perfect cell's highest level, moved by r²SCAN's step from its k-point to the true top, and the gap of 3.8 eV is HSE06's by our DFT code.", "With r²SCAN, VASP also relaxed the states that are stable or nearly so in a larger supercell, of 192 atoms whose images lie 15.1 Å apart, and corrected them likewise. That changed their energies by +0.05 eV at +1 and −0.02 eV at −1. HSE06 wasn't run in that cell, and its energies at those charges are given the same changes.", "As the Fermi level rises through the gap, the defect's charge seems to go from +1 to −1. (+1/−1) isn't settled: at a charge of 0, the search for a trapped hole found only one that has at most a quarter of its orbital on any one atom, and whose depth this method can't give. Such a carrier can still be a small polaron that one atom shares with its neighbours. By r²SCAN or r²SCAN+rVV10, with the self-interaction taken out, most that we examined had over two thirds of their orbital on seven atoms. Whatever that state's energy, the charges +1 and −1 cross 0.49 eV above the valence-band top and 3.35 eV below the conduction-band bottom, so the acceptor level is at least that deep. The charge of +1 may not be stable at all, since the state at a charge of 0 may lie lower.", "Counting from the valence-band top, the study from r²SCAN's energies, in the same gap, has (+1/−1) unsettled at 0.34 eV.", "At a charge of −1, it has 2 O at 1.97 Å and 1 Zn at 3.05 Å, where Sr had 7 O at 2.57 to 2.69 Å and 1 Zn at 3.04 Å (of which 5 O are now 2.82 to 3.94 Å away), and lies 1.0 Å off the site. At a charge of +1, it has 4 O at 2.07 to 2.18 Å, where Sr had 7 O at 2.57 to 2.69 Å and 1 Zn at 3.04 Å (of which 1 Zn is now 3.56 Å away and 3 O are now 2.99 to 3.19 Å away), and lies 0.8 Å off the site, and one O atom has moved 1.9 Å off its site, and two O have formed a bond of 1.50 Å.", "The defect's own relaxation in HSE06 gained 0.04 eV at +3, 0.05 eV at +2, 0.04 eV at +1 and 0.01 eV at −1.", "At a charge of +3 at least one starting structure didn't settle, or rearranged the whole cell, and is left out.", "HSE06 often makes so wide a gap too narrow, by a few tenths of an eV or, in the widest, by over 2 eV, so levels may lie further from one edge or both than is given, and one just inside the true gap may be missed.", "The remaining notes are on the crystal's structure and ground state.", "Learned potentials relaxed some other structures of this formula and put them higher, and DFT didn't calculate them, so one may still be lower."]}, "run_times": {"this_property": ["Our DFT code, r²SCAN single point (16 atoms, 40 k-points): 11 s on 4 vCPUs (Intel Xeon 6975P-C).", "Our DFT code, HSE06 single point with band energies (16 atoms, 40 k-points, bands at 3 k-points): 47 s on 16 vCPUs (AMD EPYC 9R45).", "Our DFT code, r²SCAN single point with band energies (16 atoms, 135 k-points, bands at 4 k-points): 17 s on 4 vCPUs (Intel Xeon 6975P-C).", "Our DFT code, r²SCAN DFPT Γ-point phonons, permittivity and Born charges with their ground state (16 atoms, 64 k-points, further k-points of its own for the field's response): 5 s on one H100 GPU.", "pydefect, finite-size charge corrections, 62 runs: 2 to 3 s each on 4 vCPUs, summing to 2.4 min.", "Its runs, timed or not, include those on the perfect crystal, and the semilocal search for the defect's structures."]}}